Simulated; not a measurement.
{"formula": "UP2O6F2", "space_group": "P-3m1", "property": "band gap", "method": {"name": "HSE06, without phonons or spin–orbit coupling", "program": "dft", "known_error": "We have no test on such magnets, and in our tests on four magnetic dioxides of actinides HSE06 missed the measured gap by 0.3 eV on average."}, "notes": ["Whether the gap is direct is judged in the zone of the magnetic cell, which is twice as large as the crystal's primitive cell and folds its bands.", "Spin–orbit coupling, which is left out, splits a partly filled f shell, and may change this gap markedly.", "The remaining notes are on the crystal's structure and ground state.", "A partly filled 5f shell has several states in r²SCAN, and a calculation can end in one that is up to 0.1 eV per atom above the lowest, with another gap and another ranking of the magnetic orders.", "The ground state's moments on uranium are the spins alone, without the orbital moments that spin–orbit coupling brings. The real moments on uranium, and their order, may be quite different, or they may vanish.", "r²SCAN puts the filled 5f levels of uranium too high and the empty ones too low, so the real gap may be much wider than r²SCAN's, as it was by 1.5 to 2 eV in our tests of three dioxides.", "r²SCAN+rVV10 can choose the wrong magnetic order, or give one to a crystal that really has none."], "caution": "The crystal's structure or ground state is in some doubt; see the notes after the results.", "values": {"band_gap_eV": 3.42, "gap_type": "indirect", "least_direct_gap_eV": 3.53, "band_gap_with_spin_orbit_eV": null}, "structure": {"cell": {"a": 5.807, "c": 5.157}, "sites": [["U", "1a", 0, 0, 0], ["P", "2d", "1/3", "2/3", 0.3099], ["O", "6i", 0.1882, 0.8118, 0.2337], ["F", "2d", "1/3", "2/3", 0.6116]], "relaxed_in": "r²SCAN+rVV10", "starting_structure": "a calculated one, made by putting other elements into a structure from the Materials Project or the Crystallography Open Database and relaxing it with the learned potential PET-OMat"}, "ground_state": {"method": "r²SCAN+rVV10", "program": "dft", "energy_above_hull_meV_per_atom": 0, "band_gap_eV": 1.18, "band_gap_with_spin_orbit_eV": 1.07, "magnetic_order": "antiferromagnetic"}, "notes_on_the_results": {"notes": ["HSE06 with spin–orbit coupling isn't set up here for magnets. The change that the coupling makes in r²SCAN+rVV10 would leave a gap of 3.30 eV, but what it does to this partly filled shell there needn't hold in HSE06.", "The remaining notes are on the crystal's structure and ground state.", "The crystal's relaxation moved far from the starting structure.", "In its magnetic order, a distortion strains the crystal by up to 1.2% and shifts atoms by up to 0.04 Å, which is averaged out in the structure that is given."]}, "run_times": {"this_property": ["HSE06 single point with band energies, 2 runs (22 atoms, 24 k-points, bands at 3 k-points, spin-polarised): 7.0 to 7.4 min each on 16 vCPUs (AMD EPYC).", "PBEsol+U single point, 2 runs (22 atoms, 12 k-points, spin-polarised): 12 to 24 s each on 4 vCPUs (AMD EPYC).", "PBEsol+U single point (22 atoms, 12 k-points, spin-polarised): 33 s on 16 vCPUs (Intel Xeon).", "PBEsol+U search for the lowest filling of the orbitals (22 atoms, 12 k-points, spin-polarised, light settings): 2.0 min on 4 vCPUs (AMD EPYC).", "Together these used 4.2 vCPU-hours."]}}